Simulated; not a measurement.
{"formula": "Na3Co(CO3)(PO4)", "space_group": "P2_1", "property": "magnetic ground state among collinear orders", "method": {"name": "r²SCAN+U (U = 2.3 eV on Co)", "program": "dft", "known_error": "On oxides and halides with a U in our tests, it told rightly whether a magnet has a net moment or is an antiferromagnet in 158 of 184, missed measured ordered moments by 0.3 μB on average, and gave an order to 10 of 11 that really have none. Its competing phases and elements may have used one too. Put on one zero, their energies agreed within 0.13 meV per atom in nine of ten, but about one magnetic run in fifty ended in another state."}, "notes": ["The moments are spins alone, and a site's is that within a sphere whose radius is about 0.4 of its atom's shortest bond.", "In our tests on oxides, the gap in r²SCAN with a U missed measured ones by 0.5 eV on average, and was about as often too wide as too narrow.", "With a U, an order of the d orbitals can distort a crystal far more than it really does."], "caution": "Some of these results are doubtful; see the notes after them.", "structure": {"cell": {"a": 5.103, "b": 6.612, "c": 8.879, "beta": 90.35}, "sites": [["Na", "2a", 0.2327, 0, 0.0814], ["Na", "2a", 0.2494, 0.2514, 0.7364], ["Na", "2a", 0.2487, 0.7469, 0.7364], ["Co", "2a", 0.2176, 0.5035, 0.3561], ["C", "2a", 0.2723, 0.4997, 0.0624], ["P", "2a", 0.2969, 0.9994, 0.4135], ["O", "2a", 0.0483, 0.5031, 0.1293], ["O", "2a", 0.1613, 0.9973, 0.5671], ["O", "2a", 0.2198, 0.1859, 0.3187], ["O", "2a", 0.2226, 0.8132, 0.3166], ["O", "2a", 0.2834, 0.4991, 0.9181], ["O", "2a", 0.4024, 0.4984, 0.5598], ["O", "2a", 0.4828, 0.4965, 0.1431]], "relaxed_in": "r²SCAN+U (U = 2.3 eV on Co)", "starting_structure": "a calculated one from the Materials Project"}, "values": {"magnetic_order": "antiferromagnetic", "kind_of_order_is_decided_in_this_method": true, "net_moment_μB_per_formula_unit": 0.0, "site_moments_μB": {"Co": [2.61, -2.61]}, "list_of_orders": [{"order": "the ground state's order (spins opposed in half of the Co–Co pairs at 4.74 Å, half at 5.07 Å, all at 5.10 Å and half at 7.46 Å)", "energy_meV_per_magnetic_atom": -2.5}, {"order": "spins opposed in half of the Co–Co pairs at 4.74 Å, half at 5.07 Å, none at 5.10 Å and half at 7.46 Å", "energy_meV_per_magnetic_atom": -2.4}, {"order": "spins opposed in none of the Co–Co pairs at 4.74 Å, all at 5.07 Å, all at 5.10 Å and all at 7.46 Å", "energy_meV_per_magnetic_atom": -0.3}, {"order": "spins opposed in none of the Co–Co pairs at 4.74 Å, all at 5.07 Å, all at 5.10 Å and none at 7.46 Å", "energy_meV_per_magnetic_atom": -0.3}, {"order": "spins opposed in all of the Co–Co pairs at 4.74 Å, all at 5.07 Å, none at 5.10 Å and all at 7.46 Å", "energy_meV_per_magnetic_atom": -0.2}, {"order": "parallel spins", "energy_meV_per_magnetic_atom": 0}]}, "ground_state": {"method": "r²SCAN+U", "program": "dft", "energy_above_hull_meV_per_atom": 0}, "notes_on_the_results": {"notes": ["By their coarse meshes of k-points, the list's energies can be several meV off.", "The crystal's structure is within 0.1 Å of space group P2_1/m.", "The crystal's relaxation began in space group P2_1/m with 26 atoms in the primitive cell, and didn't keep that symmetry.", "Spins are opposed in half of the Co–Co pairs at 4.74 Å and in half at 5.07 Å. The spins form alternating (110) layers, 4.0 Å apart.", "This is the lowest state found from 11 collinear starts. The list's distances and energies, per Co, are from rougher runs with fewer k-points, on the structure relaxed from parallel spins. With the full k-points, and relaxed only where that promised a gain, this state lies 2.5 meV per Co below parallel spins. Relaxing this order promised next to no gain, so its structure is the one to which the parallel start relaxed. The list leaves out further states, from −0.2 up.", "The electrons with a U may settle in several states, and this is the lowest that a search found in this cell. The orbitals with a U have less symmetry than the starting structure, and the atoms were free to follow."]}}